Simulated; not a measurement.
{"formula": "La2RuPd", "space_group": "P4/mmm", "property": "plasma frequency and Fermi velocity", "method": {"name": "r²SCAN", "program": "The DFT code and BoltzTraP2 26.3.1", "known_error": "In our tests on 28 metals, its plasma frequencies missed the measured ones by 13% in the median and were mostly too high, most of all in the magnets Fe and FeSn, at 1.7 and 2.6 times the measured."}, "notes": ["BoltzTraP2 interpolated the bands from 500 irreducible k-points. The sums over the Fermi surface are at 300 K, without spin–orbit coupling. The plasma frequency is Drude's, unscreened. All electrons are taken to have one mean free path λ, which isn't calculated. Correlations that make electrons heavier are left out."], "structure": {"cell": {"a": 3.558, "c": 7.423}, "sites": [["La", "2g", 0, 0, 0.2381], ["Ru", "1c", 0.5, 0.5, 0], ["Pd", "1d", 0.5, 0.5, 0.5]], "relaxed_in": "r²SCAN", "starting_structure": "a calculated one from the Alexandria database"}, "values": {"plasma_frequency_eV": 3.3, "rms_fermi_velocity_1e5_m_per_s": 6.31, "resistivity_times_mean_free_path_1e-16_ohm_m2": 29.8, "lowest_plasma_frequency_eV": 3.21, "highest_plasma_frequency_eV": 3.46, "resistivity_times_mean_free_path_along_best_axis_1e-16_ohm_m2": 27.0, "resistivity_times_mean_free_path_along_worst_axis_1e-16_ohm_m2": 31.4}, "ground_state": {"method": "r²SCAN", "program": "dft", "energy_above_hull_meV_per_atom": 58, "magnetic_order": "none"}, "notes_on_the_results": {"notes": ["The plasma frequency is 3.21 eV in the ab plane and 3.46 along c, with a root mean square of 3.30. On their own k-mesh, these sums have 0.25 states per eV and atom at the Fermi level.", "The resistivity times λ is 31.4 × 10⁻¹⁶ Ω m² in the ab plane and 27.0 along c, with a harmonic mean of 29.8."]}, "run_times": {"this_property": ["r²SCAN single point with band energies, 5 runs (4 atoms, 486 k-points): from 10 s (bands at 90 k-points) to 20 s (bands at 320 k-points) on 4 vCPUs (AMD EPYC), summing to 72 s.", "BoltzTraP2, band interpolation and Boltzmann transport, 3 runs (4 atoms, 4 bands): from 5 s (90 irreducible k-points) to 7 s (500 irreducible k-points) on 4 vCPUs (AMD EPYC), summing to 18 s.", "Together these used 6.0 vCPU-minutes."]}}